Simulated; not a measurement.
{"film": "amorphous In–Ga–Zn oxide (In:Ga:Zn = 1:1:2)", "defect": "one added H", "series": "Added H atoms in amorphous In–Ga–Zn oxide (In:Ga:Zn = 1:1:2), from site to site", "method": "Plane-wave PAW DFT in our DFT code, at the one k-point (¼, ¼, ¼) and at the film's own fixed lattice. r²SCAN found the structures, with the middle of a smooth cutoff at 330 eV in the searches and then at 540 eV. HSE06, DD-PBE0 and HISS are single points at those structures, at 510 eV. DD-PBE0 has 1/ε∞ = 0.28 of exact exchange, by the film's calculated ε∞, and HISS is a double range-separated hybrid. An even number of electrons was relaxed without spin, and then tested for a lower magnetic state in r²SCAN, but in the hybrids only at saddles with a narrow gap. \"HSE06, relaxed\" is no single point, but has each structure converged again in HSE06. At each charge DFT relaxed starting structures about the site, and for a full shell that stayed there a learned potential proposed more. The lowest form at the site was taken, which needn't be the lowest in the cell. Where hops were searched, it then settled, step by step, into any lower minimum that it reaches with its electrons kept, either over less than 0.2 eV or, if that minimum is no hop away, by a way no higher than its lowest hop. Values are for the settled form unless they say otherwise. H was searched throughout one sphere, of radius 3.5 Å about an O, so its forms lie at different places. At +1 it's a hydroxyl. At −1 it was searched as H⁻ on metal, and separately as a hydroxyl beside two electrons that metals trap within 4.2 Å of the H, and a level takes the lower of those in each method unless it says otherwise. That second search mostly began by drawing two metals together as the O between them made way. It had no learned potential, hops or settling, so how fast its form arises is unknown, and charge 0 wasn't started from it. A formation energy has the Fermi level at the conduction edge, counts O from ½O₂ and H from ½H₂ at rest, and has Kumagai and Oba's correction for a charge's images. A level (q/q′) is the Fermi level at which those charges tie. Levels are counted from the same method's conduction edge in the perfect cell, with its atoms at rest, so a negative one is in the gap and a positive one in the band. That edge is at Γ, from a 2×2×2 mesh. Electrons that spread over more than a quarter of the atoms are the band's, and give no value. Atoms' shares and charges, lengths and harmonic wavenumbers are r²SCAN's. A free energy adds the ideal gas and three modes for each atom that comes or goes, and no other change in the film's vibrations or edges. To see whether the glass itself had relaxed, each full shell's form was undone, with any missing O put back in the best of up to 25 holes. A form one hop away wasn't, and may include such a gain. It's the end of one of the lowest few hops, and others may end lower. In, Ga and Zn count as bonded to O within 2.65, 2.35 and 2.5 Å, and to H within 2.45, 2.2 and 2.25. A bond to O is broken or made if it passes that by 0.15 Å on both sides. Coordinates are in Å from the O, the vacant site, the H or the middle of two H.", "film's_making": "The film is modelled by 8 cubic, periodic and stoichiometric cells of 162 atoms, with no surface and no hydrogen of their own. A learned potential cooled each from a melt, at 30 K/ps from 1,900 to 700 K, at no pressure. Most compositions were cooled more slowly, but those like this one then tend to crystallise. r²SCAN relaxed the cells to zero pressure, though a cube keeps a shear stress of about 1 GPa, and aged them: it put a vacancy (neutral, and +2) or a proton at each O, or a hydride beside each metal atom, relaxed, undid that and relaxed again, and kept any form that was over 0.04 eV lower with no O–O or metal–metal bond. A wider search can still find lower ones. A sputtered or ALD film isn't made so, and its structure may differ.", "known_errors": "At 34 sites r²SCAN's search was repeated with twice the effort and another seed. Of their 60 forms, 49 kept their energy within 0.05 eV. Seven came out lower, by up to 0.4 eV (about 30% of r²SCAN's gap), and four higher, by up to 0.75. Forms in five compositions were relaxed again in cells eight times as large, in r²SCAN at the lower cutoff and with no new search. Some bare vacancies then gave their electrons to the band, and fell by 0.4 to 1.5 eV (30% of r²SCAN's gap or more), so the small cell can hold forms that a film wouldn't. They were all three neutral ones whose filled level lay within 0.3 eV of the conduction edge, three of 13 from there to 0.7, and seven of nine at +1 within 0.6, but none of 13 deeper forms. With electrons kept at the defect, 39 levels moved by 0.05 eV (root mean square; 4% of that gap), and 81 formation energies by 0.06, but 20 others, in which more than five atoms move over 0.5 Å, by 0.18 (15%). At the same structures, 16 r²SCAN levels differed in VASP by 0.04 eV, and 40 formation energies by 0.07 (root mean squares; 3 and 5% of the gap). From each method's conduction edge, 29 levels lay on average 0.57 eV higher in r²SCAN than in the RPA with G₀W₀'s edge, and 0.40 higher in HSE06 (19 and 14% of G₀W₀'s gap). DD-PBE0's and HISS's differed from the RPA's by 2 and 5% of it (root mean squares), though their gaps are 17% wider. Those tests were made before the hydroxyl was searched at −1. With about twice the starts its energy stayed within 0.05 eV at 17 of 24 sites, fell at six, by up to 0.3 eV (about 25% of r²SCAN's gap), and rose at one, by 0.4. A site then also starts from the whole cell's other minima, which lowered about one in eight, by a median of 0.3 eV and up to 1.2. Others may be missed by as much. In cells eight times as large, 20 forms with two electrons trapped beside one H were relaxed again too. Five of the nine whose filled level lay over r²SCAN's conduction edge or within 0.3 eV of it gave them to the band, but none of 11 deeper ones. With their electrons kept, their levels moved by 0.05 eV (root mean square; 3% of r²SCAN's gap). With the hydroxyl, 13 r²SCAN levels differed in VASP by 0.02 eV (2% of the gap), and 11 lay on average 0.57 eV over the RPA's, HSE06's 0.36 over, DD-PBE0's 0.04 under and HISS's 0.06 over (19, 12, 1 and 2% of G₀W₀'s gap). The correction for images puts its whole charge at the H, which by a model of two point charges lowers its level by about 0.02 eV.", "lab_check": "We found no measured thermodynamic level or formation energy of this defect in an amorphous film, so those and their trends with composition are unchecked. r²SCAN and HSE06 make H a shallow donor in crystalline ZnO, In₂O₃ and β-Ga₂O₃, as H or muonium is observed to be, while DD-PBE0 and HISS put its (+1/−1) level 0.3 eV under β-Ga₂O₃'s conduction edge. In dense amorphous InGaZnO₄ each method makes the lowest H⁺ stabler than the lowest H⁻ up to the conduction edge, in all eight cells, and in HSE06 no neutral atom was stable at any of 58 sites, as measured carriers and muons imply. A hydroxyl beside two trapped electrons, which was searched after that check, is stabler than the cell's lowest H⁺ at the edge in one of them in DD-PBE0 and HISS, and in none in r²SCAN or HSE06. With no bar set, H⁻'s filled level there (at the 50 or so sites where it stood out from the valence band) was on average 27% shallower in HSE06 than a measured state that grows with H but may be OH's, and 3 to 6% deeper in HISS and DD-PBE0. Five of hydrogen's harmonic wavenumbers in crystalline ZnO and In₂O₃ were 5.3% from measured ones in r²SCAN (root mean square, with the stretches' anharmonicity taken out), which just misses our bar of 5%. HSE06's gap of amorphous InGaZnO₄ is 21% under measured ones, and DD-PBE0's and HISS's are 8 to 9% over.", "cell": {"atoms": "In18 Ga18 Zn36 O90", "side_Å": 12.73, "film's_density_g/cm³": 5.67}, "site": "cell 8, site 130, an O that was chosen at random, apart from its cell's others", "cell's_gap_eV": {"r²SCAN": 1.32, "HSE06": 2.43, "DD-PBE0": 3.41, "HISS": 3.34, "HSE06, relaxed": 2.46}, "calculated_static_permittivity_in_the_correction": 11.5, "charges": [{"charge": "+1", "starting_structures": "58, of which 13 went to another place or bonding", "hydrogen_is": "a hydroxyl", "hydrogen": [{"nearest_O_Å": 0.967, "next_O_Å": 2.5, "between_those_O_Å": 2.98, "nearest_O's_metals": "Zn at 1.99 Å (4 O), In at 2.27 Å (6 O), In at 2.36 Å (6 O)", "Bader_charge_e": 0.56}], "from_the_chosen_site_Å": 3.45, "film's_change": {"furthest_move": "In by 0.18 Å"}, "atoms_within_3.5_Å_xyz": "H 0.00 0.00 0.00; O 0.70 -0.58 0.33; Zn 1.28 0.22 2.06; O -2.18 -1.23 -0.02; O -0.58 0.69 2.43; In -0.59 -2.55 0.41; O 1.04 0.49 -2.40; In 2.27 -0.82 -1.29; O 0.28 -2.38 -1.59; Zn 1.38 2.26 -1.22; O -1.67 0.75 -2.29; Zn -1.03 2.33 1.52; Ga -2.82 0.21 -0.99; In -0.53 -0.91 -2.83; O 0.37 3.03 0.44; O -2.91 1.24 0.56; In -2.57 -0.56 1.96; O 3.14 1.21 -0.87", "H's_wavenumbers_cm⁻¹": [3722, 828, 729], "formation_energy_eV": {"r²SCAN": -0.95, "HSE06": -0.74, "DD-PBE0": -0.35, "HISS": -0.45, "HSE06, relaxed": -0.71}, "of_which_the_images'_correction_in_r²SCAN_eV": 0.13}, {"charge": "0", "searched_without": "any start from the hydroxyl beside trapped electrons, which with one electron may be a form too, and the lowest", "starting_structures": "2, of which 1 gave electrons to the conduction band", "hydrogen_is": "H on metal", "hydrogen": [{"nearest_O_Å": 2.145, "its_metals": "Zn at 1.70 Å (4 O), Ga at 1.96 Å (4 O)", "Bader_charge_e": -0.2}], "from_the_chosen_site_Å": 2.3, "film's_change": {"furthest_move": "O by 0.26 Å"}, "formation_energy_eV": {"r²SCAN": 2.14, "HSE06": 2.48, "DD-PBE0": 2.52, "HISS": 2.69}}, {"charge": "−1", "searched_as": "H⁻ on metal", "starting_structures": "45, of which 9 went to another place or bonding and 5 gave electrons to the conduction band", "hydrogen_is": "H on metal", "hydrogen": [{"nearest_O_Å": 2.37, "its_metals": "Ga at 1.66 Å (4 O), Zn at 1.78 Å (4 O)", "Bader_charge_e": -0.46}], "from_the_chosen_site_Å": 2.33, "film's_change": {"furthest_move": "O by 0.39 Å"}, "atoms_within_3.5_Å_xyz": "H 0.00 0.00 0.00; Ga -0.68 1.51 -0.06; Zn -0.81 -1.13 -1.12; Zn 1.92 0.29 -1.31; O -0.97 1.19 1.81; O 0.39 1.63 -1.72; O 1.04 -1.39 -1.67; Ga -1.11 -0.63 2.07; O -2.06 -1.25 0.61; O 0.61 -1.17 2.54; O -2.52 1.60 -0.57; O -1.74 -0.06 -2.62; O 3.09 0.88 0.10; O -0.49 3.46 -0.04", "H's_wavenumbers_cm⁻¹": [1578, 1075, 885], "highest_filled_Kohn–Sham_level_with_over_8%_on_H,_where_near_or_over_the_valence_edge_eV": {"r²SCAN": -0.85, "HSE06": -1.8, "DD-PBE0": -2.76, "HISS": -2.59, "HSE06, relaxed": -1.79}, "formation_energy_eV": {"r²SCAN": 1.36, "HSE06": 1.29, "DD-PBE0": 0.89, "HISS": 1.05, "HSE06, relaxed": 1.26}, "of_which_the_images'_correction_in_r²SCAN_eV": 0.11, "a_lower_form_one_hop_away": {"hop": "H moves among the metals", "barrier_in_r²SCAN_eV": 1.13, "formation_energy_eV": {"r²SCAN": 0.83, "HSE06": 0.66, "DD-PBE0": 0.23, "HISS": 0.22, "HSE06, relaxed": 0.63}}, "to_add_for_a_free_energy_eV": {"for its H, against 0.05 bar of H₂": {"100 °C": 0.34, "250 °C": 0.46}}}, {"charge": "−1", "searched_as": "a hydroxyl beside two trapped electrons", "starting_structures": "95, of which 43 gave electrons to the conduction band, 19 went to another place or bonding and 1 trapped their charge elsewhere in the film", "hydrogen_is": "a hydroxyl", "hydrogen": [{"nearest_O_Å": 0.968, "next_O_Å": 2.42, "between_those_O_Å": 2.94, "nearest_O's_metals": "Zn at 1.98 Å (4 O), In at 2.24 Å (6 O), In at 2.39 Å (6 O)", "Bader_charge_e": 0.55}], "trapped_electrons": {"of_the_highest_filled_level": "In with 4 O has 21% (and gains 0.68 e), Ga with 4 O has 13% (and gains 0.32 e)", "closest_of_those_metals": "In–Ga at 2.76 Å, against 3.12 in the perfect film"}, "from_the_chosen_site_Å": 3.48, "film's_change": {"furthest_move": "O by 2.43 Å", "move_over_0.5_Å": "4 O, 2 Zn and 1 Ga", "bonds_broken": "1 In–O, 1 Ga–O and 5 Zn–O", "bonds_made": "1 Ga–O and 5 Zn–O"}, "atoms_within_3.5_Å_xyz": "H 0.00 0.00 0.00; O 0.74 -0.54 0.30; O -2.12 -1.16 0.05; Zn 1.29 0.25 2.03; O -0.59 0.71 2.37; In -0.57 -2.54 0.38; O 1.01 0.63 -2.40; In 2.23 -0.74 -1.36; Ga -2.66 0.30 -1.00; Zn -0.97 2.31 1.38; In -0.73 -0.75 -2.68; O 0.26 -2.36 -1.65; O -2.08 2.05 -0.34; Zn 1.44 2.37 -1.27; O 0.48 3.10 0.35; In -2.71 -0.60 1.97", "H's_wavenumbers_cm⁻¹": [3697, 845, 717], "trapped_electrons'_Kohn–Sham_level_eV": {"r²SCAN": -0.05, "HSE06": -0.55, "DD-PBE0": -1.39, "HISS": -0.95, "HSE06, relaxed": -0.7}, "formation_energy_eV": {"r²SCAN": -0.06, "HSE06": -0.21, "DD-PBE0": -0.58, "HISS": -0.34, "HSE06, relaxed": -0.25}, "of_which_the_images'_correction_in_r²SCAN_eV": 0.07, "relaxed_at_+1,_in_r²SCAN_at_the_lower_cutoff": {"over_the_form_given_at_+1_eV": 0.2, "film's_furthest_atom_from_its_first_place_Å": 2.39}}], "level_(+1/−1)_from_the_conduction_edge_eV": {"r²SCAN": 0.45, "HSE06": 0.27, "DD-PBE0": -0.12, "HISS": 0.06, "HSE06, relaxed": 0.23}, "that_level_with_each_form_at_−1_eV": {"searched as H⁻ on metal": {"r²SCAN": 1.15, "HSE06": 1.02, "DD-PBE0": 0.62, "HISS": 0.75, "HSE06, relaxed": 0.99}, "searched as a hydroxyl beside two trapped electrons": {"r²SCAN": 0.45, "HSE06": 0.27, "DD-PBE0": -0.12, "HISS": 0.06, "HSE06, relaxed": 0.23}}, "that_level_with_the_lower_forms_one_hop_away_eV": {"r²SCAN": 0.45, "HSE06": 0.27, "DD-PBE0": -0.12, "HISS": 0.06, "HSE06, relaxed": 0.23}, "stable_charge_at_the_conduction_edge,_before_any_hop": {"r²SCAN": "+1", "HSE06": "+1", "DD-PBE0": "−1", "HISS": "+1", "HSE06, relaxed": "+1"}, "those_methods_agree_on_it": false, "notes": ["At charge 0, relaxing in HSE06 led to another structure, with a move of 0.6 Å, so that has no value.", "In the second form at −1, in r²SCAN, the highest filled level lies over the conduction edge or within 0.3 eV of it, so in a larger cell the band may take its electrons.", "In the second form at −1, the film doesn't go back once the defect is undone, but in r²SCAN stays 0.34 eV over where it began."], "note_on_the_runs": "A run of rough relaxations has up to four, with the time of all and the steps of the longest.", "run_times": ["rough r²SCAN relaxations of a search, in our DFT code, 32 runs (162 to 163 atoms): 45 to 439 s each on 8 vCPUs (AMD EPYC).", "relaxations with a learned potential, and not DFT, 2 runs (163 atoms): 3 to 5 s each on one shared H100.", "r²SCAN relaxation and single point, in our DFT code, 6 runs (162 to 163 atoms): 154 to 444 s each on 8 vCPUs (AMD EPYC, Intel Xeon).", "single points in HSE06, DD-PBE0, HISS, with the search for lower states, in our DFT code, 4 runs (162 to 163 atoms): 37 to 101 s each on one H200.", "HSE06 relaxation and single point, in our DFT code, 4 runs (162 to 163 atoms): 21 to 46 s each on one H200.", "r²SCAN force constants by finite differences, in our DFT code, 3 runs (163 atoms): 201 to 1,190 s each on 8 vCPUs (AMD EPYC, Intel Xeon).", "the molecule H₂ in each method, in our DFT code (2 atoms): 43 s on one H200.", "rough r²SCAN relaxations of a search, in our DFT code, 26 runs (162 to 163 atoms): 115 to 1,604 s each on 4 vCPUs (AMD EPYC, Intel Xeon).", "single points in HSE06, DD-PBE0, HISS, with the search for lower states, in our DFT code (163 atoms): 78 s on one H100.", "HSE06 relaxation and single point, in our DFT code (163 atoms): 30 s on one H100.", "single points in r²SCAN, HSE06, DD-PBE0, HISS, with the search for lower states, in our DFT code (162 atoms): 154 s on one H200.", "single points in HSE06, with the search for lower states, in our DFT code (162 atoms): 38 s on one H200."]}